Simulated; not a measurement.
{"formula": "BaSrIn", "space_group": "I4mm", "property": "Bader charges", "method": {"name": "r²SCAN, with Bader's analysis of the density", "program": "our DFT code", "known_error": "In our tests on over 100 crystals, our DFT code's and VASP's mean charges of an element differed by 0.01 e in the median, and by about 0.3 e at most, in perchlorates, where our DFT code's match a calculation with all the electrons."}, "notes": ["A Bader charge is not an oxidation state: in a salt it's usually smaller, and in an alloy it also counts how the atoms share the space.", "Our own script averages the atoms' charges, and gives any maximum of the density on a bond between two like atoms of a non-metal or metalloid to those atoms.", "Electrons between the atoms, as in an electride, count as an atom's unless the density has a maximum there."], "caution": "The crystal's structure or ground state is in some doubt; see the notes after the results.", "structure": {"cell": {"a": 4.205, "c": 15.08}, "sites": [["Ba", "2a", 0, 0, 0], ["Sr", "2a", 0, 0, 0.2612], ["In", "2a", 0, 0, 0.6423]], "relaxed_in": "r²SCAN", "starting_structure": "a calculated one from the Alexandria database"}, "values": {"mean_charges_e": {"Ba": 0.88, "Sr": 1.0, "In": -1.88}, "mean_basin_volumes_Å3": {"Ba": 40.8, "Sr": 33.0, "In": 59.5}}, "ground_state": {"method": "r²SCAN", "program": "our DFT code", "energy_above_hull_meV_per_atom": 37, "magnetic_order": "ferromagnetic", "kind_of_order_is_decided_in_this_method": false}, "notes_on_the_results": {"notes": ["The remaining notes are on the crystal's structure and ground state.", "Another structure of this formula, one from Alexandria in space group Pnma, lies 15 meV per atom below the crystal.", "The magnetic order is undecided, since no order with opposed spins was tried. DFT often gives a metal weak moments that the real one lacks, so this one's may not be real."]}, "run_times": {"this_property": ["Our DFT code, r²SCAN single point with Bader charges, 2 runs (3 atoms, 1,728 k-points, spin-polarised): 88 s to 2.2 min each on 4 vCPUs (AMD EPYC)."]}}